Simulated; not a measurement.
{"conductor": "W (bcc)", "boundary": "Σ3 (112)[1-10] symmetric tilt boundary (the coherent twin)", "disorientation_deg": 60.0, "guest": "F", "series": ["The resistance that guests add to the Σ3 (112)[1-10] symmetric tilt boundary of W (bcc)", "The resistance that F adds to conductors' grain boundaries"], "method": "Landauer transmission at zero bias between two semi-infinite perfect crystals, from plane-wave PAW DFT in our DFT code, in r²SCAN, PBEsol, LAK (the meta-GGA of Lebeda, Aschebrock and Kümmel) and PBEsol+SOC (with spin–orbit coupling), all on one structure. The junction's potential comes from a slab of 39 atoms, with about 15 Å or more of each crystal, k-points that span 38 Å or more, a Gaussian smearing of 0.1 eV and no search for lower electronic states. Each crystal's potential comes from a bulk run of its own. The plane waves fade out smoothly around 570 eV in r²SCAN, 510 eV in PBEsol, 570 eV in LAK and 510 eV in PBEsol+SOC. The conductance per area, G, is averaged over the electrons' energies at 300 K, with the atoms at rest, and is summed over 2,651 inequivalent k-points in r²SCAN, which the program refined. With G₁ and G₂ the perfect crystals' ballistic conductances, the specific resistance is 1/G − (1/G₁ + 1/G₂)/2, a formula that takes the arriving electrons' directions to be randomised. 1 fΩ m² is 10⁻¹⁵ Ω m². Those sizes and methods are of the cell with 8.13 guests per nm². The clean boundary has the same cutoffs, in its own repeat.", "structure_found_by": "The clean boundary is flat, ordered and at 0 K. 3,727 trials on interatomic potentials, ranked by the learned potential PET-MAD, proposed its forms. r²SCAN relaxed the best in a periodic bicrystal, whose boundaries are about 13 Å apart, and this is the lowest that ended soundly, or the simplest that ties with it. It was then set between two perfect crystals at r²SCAN's lattice, which were held at the offset of that bicrystal's grains, and r²SCAN relaxed the 19 Å between them again, in a slab with about 7 Å or more of each. At 1.36 guests per nm², a learned potential proposed the guest's sites, r²SCAN relaxed 6 of them, and the lowest sound one was taken. Each denser cell starts from that site in a smaller repeat, with no new search, so it needn't be the lowest form at its coverage, and whether it would form wasn't calculated. Every cell was relaxed as a bicrystal with guests at one of its two boundaries, whose grains could part and slide, and then between perfect crystals as the clean one was. The guests are an ordered array, and not a random one. The dilute guest had no moment over 0.1 μB, so no cell has spin.", "tests": "On 15 ordered grain boundaries in 11 conductors, 25 Å of each crystal in the slab changed the resistance by at most 0.5%. Relaxing a region about 10 Å thicker around each of those boundaries changed its resistance by at most 2%. As a second code, SIESTA with TBtrans repeated 200 of our smaller ordered boundaries in PBEsol, on the same structures and by the same formula. Of those, 95 had a guest, and 183 were drawn at random. It gave no result on 2 more. Our DFT code's whole resistance differed from SIESTA's by a median 1.3%, and by at most 20%. In seven null tests, in which the guest was the host's own atom in a shaken supercell, the resistance came within 1.5% of the clean boundary's, and our margin for a real change is twice that. Without the refined run, what the guests add in the main method moved by a median 0.2% of the clean boundary's resistance, and by at most 3%, in 51 cells of 19 cases. A null test at copper's coherent twin was then 3.6% off, so without that run the margin is 7% at a boundary that reflects under a tenth.", "lab_check": "We found no usable measurement of what a known amount of an impurity adds to a boundary's resistance. On elemental metals' clean boundaries this method missed its lab check, as in earlier studies, since real polycrystals resisted up to several times as much.", "the_dilute_site": {"about": "In r²SCAN, PBEsol and RPBE, on r²SCAN's structures, scaled to each method's lattice, at a fixed length and at 0 K. A negative energy favours the boundary over the guest's lowest site in the bulk. In 20 tests, twice the area moved such an energy by about 0.04 eV on average (3 to 6% of the mean size), and by 0.2 eV at most. The lab check above isn't of these energies.", "sort": "in place of W", "distance_from_the_boundary's_plane_A": 0.67, "segregation_energy_eV": {"r²SCAN": -1.15, "PBEsol": -1.02, "RPBE": -1.04}}, "by_coverage": [{"guests_per_nm2": 1.36, "guests'_spacing_along_their_rows_and_between_those_A": [9.0, 8.2], "doubts": ["Some of these results are doubtful; see the notes after them."], "results": {"r²SCAN": {"specific_resistance_fOhm_m2": 1.24, "conductance_per_fOhm_m2": 0.4105, "perfect_crystal's_ballistic_conductance_per_fOhm_m2": 0.839, "percent_of_channels_reflected": 51.0, "program's_estimate_of_the_k_sum's_error_in_the_conductance_percent": 0.7}, "PBEsol": {"specific_resistance_fOhm_m2": 1.16, "conductance_per_fOhm_m2": 0.4445, "perfect_crystal's_ballistic_conductance_per_fOhm_m2": 0.921, "percent_of_channels_reflected": 51.8, "program's_estimate_of_the_k_sum's_error_in_the_conductance_percent": 0.7}, "LAK": {"specific_resistance_fOhm_m2": 1.44, "conductance_per_fOhm_m2": 0.3565, "perfect_crystal's_ballistic_conductance_per_fOhm_m2": 0.731, "percent_of_channels_reflected": 51.2, "program's_estimate_of_the_k_sum's_error_in_the_conductance_percent": 0.7}, "PBEsol+SOC": {"specific_resistance_fOhm_m2": 1.41, "conductance_per_fOhm_m2": 0.3719, "perfect_crystal's_ballistic_conductance_per_fOhm_m2": 0.782, "percent_of_channels_reflected": 52.4, "program's_estimate_of_the_k_sum's_error_in_the_conductance_percent": 0.9}}, "clean_boundary's_specific_resistance_fOhm_m2": {"r²SCAN": 0.995, "PBEsol": 0.964, "LAK": 1.11, "PBEsol+SOC": 1.19}, "added_resistance_fOhm_m2": {"r²SCAN": 0.249, "PBEsol": 0.2, "LAK": 0.33, "PBEsol+SOC": 0.22}, "added_as_percent_of_the_clean": {"r²SCAN": 25, "PBEsol": 21, "LAK": 30, "PBEsol+SOC": 18}, "agreement": "All 4 methods with a value have it raise the resistance, by 18% to 30%.", "in_r²SCAN": {"guest's_neighbours_within_1.25_times_its_shortest_bonds_A": {"W": [2.12, 2.33, 2.33, 2.41]}, "widening_over_the_clean_boundary_A": -0.03, "grains'_slide_from_the_start_A": 0.1, "largest_change_in_a_distance_under_3.5_A_from_the_start_A": 0.05, "guest's_Bader_charge_e": -0.79}, "notes_on_the_results": {"doubts": ["In r²SCAN and PBEsol and LAK and PBEsol+SOC this cell or the clean one lacks the second, refined self-consistent run, so their difference is less sure.", "In the transmission's longer slab r²SCAN leaves a force of 0.12 eV/Å on a relaxed atom."]}}, {"guests_per_nm2": 2.71, "guests'_spacing_along_their_rows_and_between_those_A": [5.3, 7.0], "doubts": ["Some of these results are doubtful; see the notes after them."], "results": {"r²SCAN": {"specific_resistance_fOhm_m2": 1.47, "conductance_per_fOhm_m2": 0.3749, "perfect_crystal's_ballistic_conductance_per_fOhm_m2": 0.838, "percent_of_channels_reflected": 55.2, "program's_estimate_of_the_k_sum's_error_in_the_conductance_percent": 0.7}, "PBEsol": {"specific_resistance_fOhm_m2": 1.37, "conductance_per_fOhm_m2": 0.4069, "perfect_crystal's_ballistic_conductance_per_fOhm_m2": 0.921, "percent_of_channels_reflected": 55.8, "program's_estimate_of_the_k_sum's_error_in_the_conductance_percent": 0.7}, "LAK": {"specific_resistance_fOhm_m2": 1.69, "conductance_per_fOhm_m2": 0.3266, "perfect_crystal's_ballistic_conductance_per_fOhm_m2": 0.731, "percent_of_channels_reflected": 55.3, "program's_estimate_of_the_k_sum's_error_in_the_conductance_percent": 0.7}, "PBEsol+SOC": {"specific_resistance_fOhm_m2": 1.65, "conductance_per_fOhm_m2": 0.3415, "perfect_crystal's_ballistic_conductance_per_fOhm_m2": 0.781, "percent_of_channels_reflected": 56.3, "program's_estimate_of_the_k_sum's_error_in_the_conductance_percent": 0.8}}, "clean_boundary's_specific_resistance_fOhm_m2": {"r²SCAN": 0.995, "PBEsol": 0.964, "LAK": 1.11, "PBEsol+SOC": 1.19}, "added_resistance_fOhm_m2": {"r²SCAN": 0.479, "PBEsol": 0.407, "LAK": 0.59, "PBEsol+SOC": 0.46}, "added_as_percent_of_the_clean": {"r²SCAN": 48, "PBEsol": 42, "LAK": 53, "PBEsol+SOC": 38}, "agreement": "All 4 methods with a value have it raise the resistance, by 38% to 53%.", "in_r²SCAN": {"guest's_neighbours_within_1.25_times_its_shortest_bonds_A": {"W": [2.11, 2.25, 2.35, 2.68]}, "widening_over_the_clean_boundary_A": -0.06, "grains'_slide_from_the_start_A": 0.32, "largest_change_in_a_distance_under_3.5_A_from_the_start_A": 0.36, "guest's_Bader_charge_e": -0.79}, "notes_on_the_results": {"doubts": ["In r²SCAN and PBEsol and LAK and PBEsol+SOC this cell or the clean one lacks the second, refined self-consistent run, so their difference is less sure.", "In the transmission's longer slab r²SCAN leaves a force of 0.11 eV/Å on a relaxed atom."]}}, {"guests_per_nm2": 8.13, "guests'_spacing_along_their_rows_and_between_those_A": [2.7, 4.5], "doubts": ["Some of these results are doubtful; see the notes after them."], "results": {"r²SCAN": {"specific_resistance_fOhm_m2": 2.35, "conductance_per_fOhm_m2": 0.2826, "perfect_crystal's_ballistic_conductance_per_fOhm_m2": 0.838, "percent_of_channels_reflected": 66.3, "program's_estimate_of_the_k_sum's_error_in_the_conductance_percent": 0.7}, "PBEsol": {"specific_resistance_fOhm_m2": 2.1, "conductance_per_fOhm_m2": 0.3143, "perfect_crystal's_ballistic_conductance_per_fOhm_m2": 0.92, "percent_of_channels_reflected": 65.9, "program's_estimate_of_the_k_sum's_error_in_the_conductance_percent": 0.7}, "LAK": {"specific_resistance_fOhm_m2": 2.82, "conductance_per_fOhm_m2": 0.2391, "perfect_crystal's_ballistic_conductance_per_fOhm_m2": 0.732, "percent_of_channels_reflected": 67.3, "program's_estimate_of_the_k_sum's_error_in_the_conductance_percent": 0.8}, "PBEsol+SOC": {"specific_resistance_fOhm_m2": 2.36, "conductance_per_fOhm_m2": 0.2747, "perfect_crystal's_ballistic_conductance_per_fOhm_m2": 0.781, "percent_of_channels_reflected": 64.8, "program's_estimate_of_the_k_sum's_error_in_the_conductance_percent": 0.8}}, "clean_boundary's_specific_resistance_fOhm_m2": {"r²SCAN": 0.995, "PBEsol": 0.964, "LAK": 1.11, "PBEsol+SOC": 1.19}, "added_resistance_fOhm_m2": {"r²SCAN": 1.35, "PBEsol": 1.13, "LAK": 1.71, "PBEsol+SOC": 1.17}, "added_as_percent_of_the_clean": {"r²SCAN": 136, "PBEsol": 117, "LAK": 155, "PBEsol+SOC": 98}, "agreement": "All 4 methods with a value have it raise the resistance, by 98% to 155%.", "in_r²SCAN": {"guest's_neighbours_within_1.25_times_its_shortest_bonds_A": {"W": [2.16, 2.24, 2.29, 2.33], "F": [2.74, 2.74]}, "widening_over_the_clean_boundary_A": -0.41, "grains'_slide_from_the_start_A": 1.41, "largest_change_in_a_distance_under_3.5_A_from_the_start_A": 1.05, "guest's_Bader_charge_e": -0.79}, "notes_on_the_results": {"doubts": ["From its start at the searched site the grains slid by 1.4 Å, and neighbours' distances changed by up to 1.1 Å. So the boundary has changed its form, and the added resistance includes that.", "In r²SCAN and PBEsol and LAK and PBEsol+SOC this cell or the clean one lacks the second, refined self-consistent run, so their difference is less sure.", "In the transmission's longer slab r²SCAN leaves a force of 0.11 eV/Å on a relaxed atom."]}}], "the_boundary": {"about": "In r²SCAN, for the clean boundary in the periodic bicrystal. A bond joins atoms within 3.83 Å. An atom is disturbed if its neighbours lie, as a root mean square, over a tenth of the shortest bond from their places in either grain.", "lattice_constants_A": [3.169, 3.169, 3.169], "energy_J_m2": 0.831, "excess_volume_A3_per_A2": 0.09, "repeat's_area_A2": 12.3, "the_boundary's_plane_is": "a mirror", "disturbed_atoms_per_nm2": 24.4, "net_bonds_missing_per_nm2": 8.1, "shortest_distances_A": {"bicrystal": {"W–W": 2.72}, "bulk": {"W–W": 2.74}}}, "structure_at_8.13_guests_per_nm2": {"guest's_place_among_the_atoms_between_counted_from_0": 6, "repeat_in_the_plane_A": [[4.4816, 0.0, 0.0], [0.0, 2.7444, 0.0]], "lower_crystal": {"fills_the_heights_below_A": 3.311, "vectors_A": [[0.0, 2.7444, 0.0], [-4.4816, 0.0, 0.0], [2.2408, -0.9148, 1.2937]], "atoms_A": [["W", 2.301, 1.301, 6.545]]}, "atoms_between_A": [["W", 2.301, 0.385, 3.959], ["W", 0.061, 2.215, 5.241], ["W", 2.302, 1.299, 6.55], ["W", 0.061, 0.385, 7.826], ["W", 2.3, 2.216, 9.121], ["W", 0.026, 1.234, 10.334], ["F", 1.72, 1.145, 11.93], ["W", 3.259, 2.625, 12.77], ["W", 0.912, 0.859, 14.004], ["W", 3.195, 1.756, 15.285], ["W", 0.95, 2.662, 16.573], ["W", 3.196, 0.825, 17.879], ["W", 0.96, 1.734, 19.171], ["W", 3.202, 2.65, 20.462], ["W", 0.961, 0.824, 21.753]], "upper_crystal": {"fills_the_heights_above_A": 22.403, "vectors_A": [[0.0, -2.7444, 0.0], [4.4816, 0.0, 0.0], [-2.2408, 0.9148, 1.2937]], "atoms_A": [["W", 0.962, 1.728, 19.169]]}}, "run_times": ["r²SCAN relaxation between two leads, in our DFT code, 2 runs (25 atoms): 31 to 115 s each on 16 vCPUs (AMD EPYC, Intel Xeon 6975P-C).", "r²SCAN relaxation of a bicrystal and its third vector, in our DFT code, 2 runs (120 atoms): 12 to 21 s each on one H100.", "r²SCAN relaxation between two leads, in our DFT code (150 atoms): 375 s on 32 vCPUs (AMD EPYC).", "r²SCAN transmission in our DFT code, 2 runs (117 to 234 atoms): 210 to 595 s each on one H100.", "PBEsol transmission in our DFT code, 2 runs (117 to 234 atoms): 173 to 548 s each on one H100.", "LAK transmission in our DFT code, 2 runs (117 to 234 atoms): 219 to 598 s each on one H100.", "PBEsol+SOC transmission in our DFT code, 4 runs (39 to 234 atoms): 99 to 6,774 s each on one H100.", "r²SCAN transmission in our DFT code, 2 runs (39 atoms): 574 to 1,293 s each on 16 vCPUs (Intel Xeon 6975P-C).", "PBEsol transmission in our DFT code, 2 runs (39 atoms): 485 to 2,061 s each on 16 vCPUs (AMD EPYC 9755, Intel Xeon Platinum 8259CL).", "LAK transmission in our DFT code, 2 runs (39 atoms): 623 to 2,027 s each on 16 vCPUs (AMD EPYC 9755).", "r²SCAN relaxation of a bicrystal and its third vector, in our DFT code, 4 runs (20 to 60 atoms): 24 to 533 s each on 16 vCPUs (AMD EPYC, Intel Xeon).", "r²SCAN relaxation between two leads, in our DFT code (75 atoms): 18 s on one H100."]}